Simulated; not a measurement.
{"formula": "ZrRh5P", "space_group": "P4/mmm", "property": "electric field gradients and quadrupole couplings", "method": {"name": "r²SCAN", "program": "dft", "known_error": "In our tests on 74 crystals, 83 quadrupole couplings of various elements lay typically 10% from the measured ones, and within 25% four times in five, though small ones can be far off."}, "notes": ["The gradients are for atoms at rest. Vzz is the tensor's principal value of largest size. A coupling is the size of eQVzz/h, for the isotope's tabulated quadrupole moment Q (Stone, IAEA, INDC(NDS)-0833, 2021). A site's number counts its element's sites in the structure's order."], "caution": "Some of these results are doubtful; see the notes after them.", "values": {"sites": {"Zr": {"Vzz_1e21_V_per_m2": -3.11, "asymmetry": 0.0, "Vzz_axis": "along c", "isotope": "91Zr", "quadrupole_coupling_size_MHz": 13.2, "highest_NQR_line_MHz": 3.97}, "Rh1": {"Vzz_1e21_V_per_m2": -14.3, "asymmetry": 0.0}, "Rh2": {"Vzz_1e21_V_per_m2": 2.29, "asymmetry": 0.47}, "P": {"Vzz_1e21_V_per_m2": 1.76, "asymmetry": 0.0}}}, "structure": {"cell": {"a": 3.906, "c": 6.744}, "sites": [["Zr", "1a", 0, 0, 0], ["Rh", "1c", 0.5, 0.5, 0], ["Rh", "4i", 0, 0.5, 0.2982], ["P", "1d", 0.5, 0.5, 0.5]], "relaxed_in": "r²SCAN", "starting_structure": "a calculated one from the Alexandria database"}, "ground_state": {"method": "r²SCAN", "program": "dft", "energy_above_hull_meV_per_atom": 14, "magnetic_order": "none"}, "notes_on_the_results": {"notes": ["At Rh1, Rh2 and P, a coarser mesh of k-points may change the gradient by up to a quarter, or by 0.04 × 10²¹ V/m² where it is small."]}, "run_times": {"this_property": ["r²SCAN single point with electric field gradients (7 atoms, 3,872 k-points): 13 s on 16 vCPUs (AMD EPYC).", "r²SCAN single point with electric field gradients (7 atoms, 1,792 k-points): 22 s on 4 vCPUs (AMD EPYC).", "Together these used 4.9 vCPU-minutes."]}}